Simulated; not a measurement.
{"formula": "BaCoP2O7", "space_group": "P-1", "property": "lattice thermal conductivity", "of": {"temperature_K": 600}, "method": {"name": "the phonons' Boltzmann equation with three-phonon, four-phonon and isotope scattering but none by spins, and wave-like tunnelling between branches, on forces from r²SCAN+U", "program": "The DFT code, phono3py 4.13 and FourPhonon 1.3, with our own scripts for the force constants", "known_error": "In our test of r²SCAN near 300 K on 7 crystals with such strongly damped phonons, it was typically a factor of 1.4 from the measured value, and mostly too low. None of those was a metal or a magnet, or held hydrogen."}, "notes": ["Those differ slightly, which adds to the error of any difference between the runs, and can by itself fail a check.", "The conductivity is a mean over directions, for the perfect lattice as it is at 0 K, whether or not that survives to this temperature.", "The force constants were fitted to the forces in 70 randomly displaced supercells, with Born charges found by perturbation theory with PBEsol+U, on the crystal as relaxed in that, with a U of 3.32 eV on Co.", "The forces are those of the antiferromagnetic state that was calculated, at 0 K. Heat that the spins carry is left out, and so is their scattering of phonons. That scattering would lower the lattice's part, above all where the spins are disordered. In our test at 300 K, MnF₂, MnO and MnTe, and NiO and Fe₂O₃ with a U, came out at 0.7 to 1.4 times their measured conductivities, but Cr₂O₃ at 3.4 times.", "The strongest bonds set the cubic forces' share, which says little of a loosely held atom.", "The carriers' medians are weighted by the heat that each mode carries, and that of the free path needn't be the product of the other two. These medians follow whichever modes still carry the heat, so more scattering can raise them.", "The carriers' speed along a direction is only its part that way, and the figures that name no direction are of the mean.", "Branches are counted from the lowest at each wavevector.", "The phonons' mesh has 315 wavevectors, and a listed mode's share of the heat is that of all its equivalent wavevectors together. The modes nearest Γ also stand for the longer waves that the mesh misses, so their shares, and those of the lowest frequencies, depend on the mesh. The four-phonon rates are sampled at random, so the lifetime and share of a mode that is scattered mostly that way can be far off.", "Tunnelling between branches is in the conductivity, and is left out of the shares of the heat and of the medians.", "The grains' walls are taken to scatter every phonon. The values by axis within one grain have the bulk crystal's tunnelling.", "The heat capacity and the diffusivity too are the vibrations' alone.", "Wavevectors q are in the reciprocal axes of the conventional cell.", "The remaining notes are on the crystal's structure and ground state.", "In our tests on oxides, the gap in r²SCAN with a U missed measured ones by 0.5 eV on average, and was about as often too wide as too narrow.", "r²SCAN+U can choose the wrong magnetic order, or give one to a crystal that really has none."], "caution": "Some of these results are doubtful; see the notes after them.", "structure": {"cell": {"a": 5.337, "b": 7.33, "c": 7.596, "alpha": 102.75, "beta": 91.89, "gamma": 94.03}, "sites": [["Ba", "2i", 0.2037, 0.2761, 0.4316], ["Co", "2i", 0.1975, 0.1157, 0.8958], ["P", "2i", 0.2912, 0.6884, 0.9008], ["P", "2i", 0.2995, 0.7682, 0.2869], ["O", "2i", 0.0722, 0.8867, 0.2999], ["O", "2i", 0.1048, 0.8438, 0.9105], ["O", "2i", 0.2123, 0.52, 0.7554], ["O", "2i", 0.2726, 0.6262, 0.0912], ["O", "2i", 0.2957, 0.6511, 0.4272], ["O", "2i", 0.4394, 0.2278, 0.1059], ["O", "2i", 0.4533, 0.1113, 0.7032]], "relaxed_in": "r²SCAN+U (U = 2.3 eV on Co)", "starting_structure": "a measured one from the Crystallography Open Database"}, "values": {"conductivity_W_per_m_K": 1.2, "conductivity_by_axis_W_per_m_K": {"a": 1.6, "b": 0.8, "c": 1.1}, "isotopically_pure_conductivity_W_per_m_K": 1.2, "conductivity_in_100_nm_grains_W_per_m_K": 1.1, "conductivity_by_axis_within_one_100_nm_grain_W_per_m_K": {"a": 1.5, "b": 0.73, "c": 1.0}, "frequency_below_which_heat_is_carried_in_100_nm_grains_cm-1": {"50%": 54, "90%": 539}, "percent_of_heat_by_the_lowest_three_branches_in_100_nm_grains": 61, "lattice_thermal_diffusivity_mm2_per_s": 0.43, "isochoric_heat_capacity_MJ_per_m3_K": 2.74, "heat_carriers": {"median_free_path_nm": 6.6, "median_speed_km_per_s": 2.5, "median_lifetime_ps": 2.5, "percent_of_heat_capacity_that_carries_half_the_heat": 0.56}, "heat_carriers_along_the_best_direction": {"median_speed_km_per_s": 1.9, "median_lifetime_ps": 2.0, "percent_of_heat_capacity_that_carries_half_the_heat": 0.65}, "heat_carriers_along_the_worst_direction": {"median_speed_km_per_s": 1.6, "median_lifetime_ps": 3.5, "percent_of_heat_capacity_that_carries_half_the_heat": 0.27}, "frequency_below_which_heat_is_carried_cm-1": {"50%": 50, "90%": 353}, "percent_of_heat_by_frequency_cm-1": {"0 to 200": 86, "200 to 400": 4, "400 to 600": 2, "600 to 800": 0, "800 to 1000": 1, "1000 to 1200": 5, "over 1200": 1}, "percent_of_heat_by_branch": {"1": 21, "2": 23, "3": 22, "4": 4, "5": 2, "6": 2, "7 to 66": 26}, "modes_that_carry_the_most_heat": [{"branch": 1, "at": "q = (1/9, 0, 0)", "equivalent_wavevectors": 2, "frequency_cm-1": 17, "speed_km_per_s": 2.6, "lifetime_ps": 26, "percent_of_heat": 3.4}, {"branch": 3, "at": "q = (0, 0, 1/5)", "equivalent_wavevectors": 2, "frequency_cm-1": 50, "speed_km_per_s": 5.0, "lifetime_ps": 5.2, "percent_of_heat": 3.4}, {"branch": 3, "at": "q = (1/9, 0, 0)", "equivalent_wavevectors": 2, "frequency_cm-1": 43, "speed_km_per_s": 5.5, "lifetime_ps": 5.7, "percent_of_heat": 3.3}, {"branch": 3, "at": "q = (1/9, −1/7, 0)", "equivalent_wavevectors": 2, "frequency_cm-1": 47, "speed_km_per_s": 5.2, "lifetime_ps": 6.2, "percent_of_heat": 2.9}, {"branch": 1, "at": "q = (0, 1/7, 0)", "equivalent_wavevectors": 2, "frequency_cm-1": 16, "speed_km_per_s": 2.4, "lifetime_ps": 24, "percent_of_heat": 2.5}, {"branch": 2, "at": "q = (0, 1/7, 0)", "equivalent_wavevectors": 2, "frequency_cm-1": 18, "speed_km_per_s": 2.8, "lifetime_ps": 18, "percent_of_heat": 2.5}, {"branch": 3, "at": "q = (0, 1/7, 0)", "equivalent_wavevectors": 2, "frequency_cm-1": 27, "speed_km_per_s": 4.1, "lifetime_ps": 7.1, "percent_of_heat": 2.1}, {"branch": 3, "at": "q = (0, 1/7, −1/5)", "equivalent_wavevectors": 2, "frequency_cm-1": 49, "speed_km_per_s": 5.0, "lifetime_ps": 3.5, "percent_of_heat": 2.0}], "heat_capacity_weighted_anharmonic_linewidth_percent_of_frequency": 5.5, "cubic_forces_at_classical_thermal_displacements_percent_of_harmonic": 19, "four_phonon_percent_of_heat_carrying_phonons_scattering": 24, "tunnelling_percent_of_conductivity": 34}, "ground_state": {"method": "r²SCAN+U", "program": "dft", "energy_above_hull_meV_per_atom": 0, "magnetic_order": "antiferromagnetic"}, "notes_on_the_results": {"notes": ["The conductivity would be 28% higher without four-phonon scattering, and unchanged in the relaxation-time approximation.", "Our own correction for the longest sound waves, which phono3py's mesh samples poorly, gives 11% of the conductivity.", "Tunnelling isn't calculated again for the mean values without four-phonon scattering, with one isotope of each element and in grains, but is held at 0.40 W/(m K).", "By the fitted force constants, the lowest optical mode at Γ is 61 cm⁻¹, moving the atoms mostly along a, with 55% of its kinetic energy on Ba, 20% on O and 17% on Co; and the lowest mode of the waves that double the cell, at q = (0, 1/2, 0), is 38 cm⁻¹, moving the atoms mostly along a, with 49% of its kinetic energy on Ba, 24% on O, 14% on Co and 13% on P. Under 40 cm⁻¹ the fit can be off by tens of cm⁻¹, and can hide a weak instability.", "At 600 K its phonons are strongly damped. Heat then also shifts their frequencies, which is left out, and can change the value by a third or more.", "A separate calculation of its harmonic spectrum, by frozen waves, found no imaginary mode at its own wavevectors."]}, "run_times": {"this_property": ["Drawing of randomly displaced supercells: 7 s on 4 vCPUs (AMD EPYC).", "r²SCAN+U single point, 73 runs (spin-polarised): from 76 s (132 atoms, 2 k-points) to 13 min (220 atoms, 2 k-points) on 16 vCPUs, summing to 3.9 h.", "r²SCAN+U single point, with its SCF unconverged (176 atoms, 4 k-points, spin-polarised): 52 min on 16 vCPUs (AMD EPYC).", "r²SCAN+U single point (176 atoms, 4 k-points, spin-polarised): 70 min on 32 vCPUs (AMD EPYC).", "PBEsol+U single point, 3 runs (44 atoms, spin-polarised): from 15 s (18 k-points) to 53 s (80 k-points) on 16 vCPUs (AMD EPYC), summing to 90 s.", "PBEsol+U search for the lowest filling of the orbitals (44 atoms, 8 k-points, spin-polarised, light settings): 3.3 min on 4 vCPUs (AMD EPYC).", "PBEsol+U relaxation (44 atoms, 18 k-points, spin-polarised, 7 steps): 30 s on 16 vCPUs (AMD EPYC).", "PBEsol+U single point with band energies, 2 runs (44 atoms, 80 k-points, spin-polarised): 79 s (bands at 48 k-points) and 96 s (bands at 78 k-points) on 16 vCPUs (AMD EPYC).", "PBEsol+U DFPT permittivity and Born charges with their ground state (44 atoms, 18 k-points, 32-point k-mesh for the field's response in a reduced basis, spin-polarised): 11 min on 16 vCPUs (AMD EPYC).", "phono3py and FourPhonon, phonon Boltzmann transport with three-phonon scattering and randomly sampled four-phonon processes, after a fit of force constants to given forces (22 atoms, 315 three-phonon q-points): 20 min on 16 vCPUs (Intel Xeon).", "Together these used 124 vCPU-hours."]}}